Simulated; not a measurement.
{"formula": "MnZr2N3", "space_group": "Immm", "property": "plasma frequency and Fermi velocity", "method": {"name": "r²SCAN", "program": "The DFT code and BoltzTraP2 26.3.1", "known_error": "In our tests on 28 metals, its plasma frequencies missed the measured ones by 13% in the median and were mostly too high, most of all in the magnets Fe and FeSn, at 1.7 and 2.6 times the measured."}, "notes": ["BoltzTraP2 interpolated the bands from 1130 irreducible k-points. The sums over the Fermi surface are at 300 K, without spin–orbit coupling, averaged over magnetic domains. The plasma frequency is Drude's, unscreened. All electrons are taken to have one mean free path λ, which isn't calculated. Correlations that make electrons heavier are left out.", "These are the figures of the magnetic order that is given, and can change much with that order.", "The remaining notes are on the crystal's structure and ground state.", "r²SCAN can give a metal moments that are too large, or that the real one lacks, and can choose the wrong order."], "caution": "The crystal's structure or ground state is in some doubt; see the notes after the results.", "structure": {"cell": {"a": 3.118, "b": 3.587, "c": 11.881}, "sites": [["Mn", "2a", 0, 0, 0], ["Zr", "4i", 0, 0, 0.3518], ["N", "2d", 0.5, 0, 0.5], ["N", "4i", 0, 0, 0.169]], "relaxed_in": "r²SCAN", "starting_structure": "a calculated one, made by putting other elements into a structure from the Materials Project or the Crystallography Open Database and relaxing it with the learned potential PET-OMat"}, "values": {"plasma_frequency_eV": 3.11, "rms_fermi_velocity_1e5_m_per_s": 3.86, "resistivity_times_mean_free_path_1e-16_ohm_m2": 21.3, "lowest_plasma_frequency_eV": 1.53, "highest_plasma_frequency_eV": 4.55, "resistivity_times_mean_free_path_along_best_axis_1e-16_ohm_m2": 10.4, "resistivity_times_mean_free_path_along_worst_axis_1e-16_ohm_m2": 65.7}, "ground_state": {"method": "r²SCAN", "program": "dft", "energy_above_hull_meV_per_atom": 70, "magnetic_order": "antiferromagnetic"}, "notes_on_the_results": {"notes": ["The plasma frequency is 4.55 eV along a, 2.45 along b and 1.53 along c, with a root mean square of 3.11. On their own k-mesh, these sums have 0.28 states per eV and atom at the Fermi level.", "The resistivity times λ is 10.4 × 10⁻¹⁶ Ω m² along a, 33.6 along b and 65.7 along c, with a harmonic mean of 21.3.", "The remaining notes are on the crystal's structure and ground state.", "Against the structure on which the magnetic orders were first compared, the lowest one's relaxation strains the crystal by up to 1.7%."]}, "run_times": {"this_property": ["r²SCAN single point with band energies, 6 runs (12 atoms, 756 k-points, spin-polarised): from 15 s (bands at 152 k-points) to 32 s (bands at 565 k-points) on 16 vCPUs (AMD EPYC), summing to 2.6 min.", "BoltzTraP2, band interpolation and Boltzmann transport, 3 runs (12 atoms, 10 bands): from 6 s (152 irreducible k-points) to 9 s (1,130 irreducible k-points) on 4 vCPUs (Intel Xeon), summing to 21 s.", "Together these used 42 vCPU-minutes."]}}